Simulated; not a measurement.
{"formula": "RhIrCu", "space_group": "P4/nmm", "property": "Bader charges", "method": {"name": "r²SCAN, with Bader's analysis of the density", "program": "our DFT code", "known_error": "In our tests on over 100 crystals, our DFT code's and VASP's mean charges of an element differed by 0.01 e in the median, and by about 0.3 e at most, in perchlorates, where our DFT code's match a calculation with all the electrons."}, "notes": ["A Bader charge is not an oxidation state: in a salt it's usually smaller, and in an alloy it also counts how the atoms share the space.", "Our own script averages the atoms' charges, and gives any maximum of the density on a bond between two like atoms of a non-metal or metalloid to those atoms.", "Electrons between the atoms, as in an electride, count as an atom's unless the density has a maximum there.", "The values leave out spin–orbit coupling."], "values": {"mean_charges_e": {"Rh": -0.07, "Ir": -0.02, "Cu": 0.09}, "mean_basin_volumes_Å3": {"Rh": 14.0, "Ir": 14.3, "Cu": 11.2}}, "structure": {"origin_choice": 2, "cell": {"a": 2.709, "c": 10.774}, "sites": [["Rh", "2c", 0.25, 0.25, 0.2378], ["Ir", "2c", 0.25, 0.25, 0.5887], ["Cu", "2c", 0.25, 0.25, 0.9273]], "relaxed_in": "r²SCAN", "starting_structure": "a calculated one from the Alexandria database"}, "ground_state": {"method": "r²SCAN", "program": "our DFT code", "energy_above_hull_meV_per_atom": 20, "magnetic_order": "none"}, "run_times": {"this_property": ["Our DFT code, r²SCAN single point with Bader charges (6 atoms, 1,176 k-points): 18 s on 4 vCPUs (AMD EPYC)."]}}